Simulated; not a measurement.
{"formula": "CdO", "space_group": "P4_2/mnm", "property": "elastic stiffness", "method": {"name": "r²SCAN, from the stresses under strains of about 1% with the atoms relaxed, at 0 K", "program": "dft", "known_error": "In our tests of r²SCAN on semiconductors and insulators without moments, the bulk modulus was typically 6% from the measured one (167 crystals), and the shear modulus 4%, mostly too high (57). The strained cells have tetrahedra with Blöchl's correction."}, "notes": ["The constants are the independent ones, in Voigt's notation, with x along a and y in the plane of a and b.", "The first three moduli are a polycrystal's, as Hill's means of Reuss's and Voigt's bounds, and they give the sound speeds and the Debye temperature. The hydrostatic bulk modulus is a single crystal's, in the limit of zero pressure. The minimum conductivity is Cahill's estimate of what vibrations alone would carry in the same solid fully disordered, at high temperature, and isn't the crystal's.", "An elastically stable crystal can still have unstable vibrations.", "The remaining notes are on the crystal's structure and ground state.", "The gap of an oxide of Zn, Cd, In or tetravalent Sn in r²SCAN is often half the real one."], "caution": "Some of these results are doubtful; see the notes after them.", "structure": {"cell": {"a": 6.09, "c": 3.662}, "sites": [["Cd", "4f", 0.1869, 0.1869, 0], ["O", "4g", 0.1794, 0.8206, 0]], "relaxed_in": "r²SCAN", "starting_structure": "a calculated one from the Alexandria database"}, "values": {"bulk_modulus_GPa": 90.8, "shear_modulus_GPa": 12.0, "young_modulus_GPa": 34.6, "poisson_ratio": 0.44, "elastically_stable": true, "elastic_constants_GPa": {"C11": 89.0, "C12": 82.4, "C13": 102, "C33": 164, "C44": 15.1, "C66": 27.0}, "density_g_per_cm3": 6.28, "hydrostatic_bulk_modulus_GPa": 79.7, "bulk_modulus_bounds_GPa": [79.7, 102], "shear_modulus_bounds_GPa": [9.0, 15.1], "universal_anisotropy_index": 3.7, "bulk_over_shear_modulus": 7.54, "young_moduli_along_x_y_z_GPa": [11.5, 11.5, 42.2], "linear_compressibilities_along_x_y_z_per_TPa": [8.57, 8.57, -4.59], "longitudinal_sound_speed_km_per_s": 4.12, "transverse_sound_speed_km_per_s": 1.38, "mean_sound_speed_km_per_s": 1.58, "debye_temperature_K": 182, "minimum_lattice_thermal_conductivity_W_per_m_K": 0.58}, "measured": ["Measured on CdO (cubic, Fm-3m): Debye temperature 415 K.", "Measured on CdO (NaCl structure, Fm-3m): Debye temperature 255 K (diffraction, neutral-atom scattering factors, X-ray Debye-Waller factors).", "Measured on CdO (NaCl type, Fm-3m): Debye temperature 255 K (298 K, diffraction, X-ray Debye-Waller factors).", "Measured on CdO (Fm-3m): bulk modulus 140 GPa.", "Measured on CdO (Fm-3m): bulk modulus 150 GPa (powder, high-pressure X-ray diffraction).", "Measured on CdO (cubic, Fm-3m): density 8150 kg/m³, or 8.15 g/cm³ (298 K).", "Measured on CdO (rock-salt, Fm-3m): density 8.15 g/cm³.", "Measured on CdO (Fm-3m): density 8.15 g/cm³ (293 K, crystalline)."], "ground_state": {"method": "r²SCAN", "program": "dft", "energy_above_hull_meV_per_atom": 107, "magnetic_order": "none"}, "notes_on_the_results": {"notes": ["The crystal is so anisotropic that its polycrystal's shear modulus, and what follows from that, is only a rough guide.", "The remaining notes are on the crystal's structure and ground state.", "The crystal lies 107 meV per atom above another structure of this formula, a measured one (COD 9006671) in space group Fm-3m."]}, "run_times": {"this_property": ["r²SCAN relaxation in a fixed cell for the elastic constants, 4 runs (8 atoms, 2,299 k-points): from 23 s (4 steps) to 42 s (6 steps) on 16 vCPUs (AMD EPYC), summing to 2.0 min."]}}